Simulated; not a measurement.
{"series": "Guests making the same hops into vacancies of amorphous TaN, in which only the guest changes", "guest": "Ag", "host": "amorphous TaN", "what": "One Ag atom on a site of Ta, hopping into a vacancy of that site's element beside it. A real glass needn't diffuse by vacancies, which can close up, above all when it's warm.", "method": "Plane-wave PAW DFT in our DFT code, in neutral cells at the host's own lattice, with a Gaussian smearing of 0.1 eV and no vibrational terms. r²SCAN relaxed the atoms to about 0.025 eV/Å, and ran climbing-image elastic bands to 0.06, at the one k-point (¼, ¼, ¼) and without the program's default test that a top has only one unstable direction. Its energies are single points with a search for lower electronic states, on a shifted 2×2×2 mesh, with a smooth cutoff centred on 510 eV, and are extrapolated to no smearing. PBEsol and RPBE have the same structures, scaled to the host's volume in that functional, with no relaxation or search of their own, so a very low barrier can come out negative. They start from r²SCAN's state, or for a foreign guest from V to Ni afresh, with a moment on it.", "search": "The learned potential PET-MAD-S 1.6 tried 24 random vacancies, each with up to three of its nearest like atoms. 23 stayed open at both ends of a hop with a barrier, and each took its easiest such hop. r²SCAN ran 12 of them for the host's own atom, and these are among those that it confirmed. So they aren't a fair sample of all its sites, and probably favour that atom over a guest. A guest starts from that atom's band. The potential also relaxed three bowed paths for it, and r²SCAN ran the lowest that went another way, if that was about as low. Other neighbours' hops, and the vacancy's way back round the guest, weren't tried.", "definitions": "The substitution energy is that of exchanging a host atom for the guest, with both elements as reservoirs. It and the binding count from any lower state to which the host relaxed once its atom was put back (host_settled_by_eV). A vacancy's formation energy is against its own element too. The binding is positive where the guest makes the vacancy cheaper to form. The barrier is the path's top over its start. The activation over the host's own atom is the guest's barrier, less that atom's on the same hop and less the binding. An element's reference is its crystal, relaxed in each functional: face-centred cubic Ag; body-centred cubic Ta. A rate is (kT/h) exp(−barrier/kT), with that prefactor assumed, for a guest that is already at the start. It ignores the hop back, and so is no rate of diffusion. Neighbours lie within 0.45 Å of the sum of the two covalent radii. Charges and volumes are Bader's, and are null where the program warned of unstable basins at or beside the guest, and for Be, whose charges proved erratic. Moments are Hirshfeld's, and in a host that is otherwise no magnet a small one on the cell alone may be an artefact. atoms_near lists those within 3.6 Å of the guest, by their x, y and z from it in Å. band is at the one k-point, and gives each image's distance of the guest from its start in Å, and its energy in eV. Of the other bands, an unfinished one was usually stopped as too high, so its top is no saddle, and one to no well ends under 0.05 eV below its top. band's_warnings are the program's own codes. estimated_change_at_a_relaxed_volume_eV comes from the pressures and the bulk modulus, and isn't included in any value.", "lab_check": "This sort of host hasn't been checked. In metallic glasses, changes between guests in the main method's mean activation over the host's own atom missed those in measured activation energies of diffusion by 105% of their size.", "known_errors": "Sites differ, and one guest's barriers in one host scatter by a median 60% of their mean. A missed path leaves a barrier too high. Twice as many bowed paths from another seed moved 48 barriers by a mean of 0.000 eV (0.0% of their mean size). Going from the one k-point to the mesh moved 1309 barriers of voids and vacancies by a mean of 0.05 eV (5% of their mean size), and a 3×3×3 mesh then moved 16 voids' barriers by a mean of 0.02 eV (1% of their mean size). VASP's r²SCAN, on the same structures, differed from 23 barriers by a mean of 0.005 eV (0.5% of their mean size). The test of a top's order left 13 voids' barriers unchanged, 12 of them in metallic glasses. Three more, in trial cells of nitrides, gave no comparison, as the repeat found a lower start. No larger cell was tried.", "the_host": {"cells": "3 periodic cells with no surface, chosen from four or five for a low energy and no strong Bragg peak, though so small a cell can be partly ordered or demixed. Learned potentials quenched them from the melt (NEP89, under 1 GPa, at about 600 K/ps; PET-MAD-S 1.6 at about 300 K/ps), with springs to keep hot anions from pairing. The learned PET-MAD-S 1.6 annealed each briefly and kept whichever of 430 or more local disturbances, swaps of unlike atoms among them, lowered it, and r²SCAN relaxed it to about zero stress. Such a glass can still settle further, and a deposited film can be more porous, less pure or crystalline.", "atoms_in_a_cell": {"N": 56, "Ta": 56}, "in_r²SCAN_without_spin": {"density_g_cm3": 13.41, "one_cell's_rough_bulk_modulus_GPa": 250, "states_at_the_Fermi_level_per_eV_and_atom": 0.26, "mean_Bader_charges_e": {"N": -1.7, "Ta": 1.7}}}, "over_the_hops": {"on_Ta_sites": {"substitution_energy_eV": {"count": 4, "mean": {"r²SCAN": 3.16, "PBEsol": 3.25, "RPBE": 2.89}, "r²SCAN's_range": [1.67, 3.87], "r²SCAN's_standard_error": 0.52, "methods'_agreement_beyond_0.05_eV": {"on_each_member's_sign": {"agree": 4, "disagree": 0}, "on_each_pair's_order": {"agree": 5, "disagree": 0, "too_close_to_tell": 1}}}, "binding_to_the_vacancy_eV": null, "barrier_eV": null, "activation_over_the_host's_own_atom_eV": null}}, "hops": [{"hop": 1, "cell": 1, "between_sites_of": "Ta", "no_barrier": "From both sites the guest relaxed to within 1 Å of one place, so it makes no hop between them.", "no_binding": "The guest's places with and without the vacancy are 2.9 Å apart, so the difference between two sites would count as binding.", "doubts": ["At the start, the guest lies over 1 Å from its place in the hop of the host's own atom."], "substitution_energy_eV": {"r²SCAN": 3.87, "PBEsol": 4.03, "RPBE": 3.65}, "barrier_of_the_host's_own_atom_eV": {"r²SCAN": 1.26, "PBEsol": 1.33, "RPBE": 1.25}, "vacancy's_formation_energy_with_no_guest_eV": {"r²SCAN": 1.42, "PBEsol": 1.67, "RPBE": 1.04}, "in_r²SCAN": {"with_no_vacancy": {"distance_from_the_site_Å": 0.2, "neighbours": {"N": {"count": 5, "shortest_Å": 2.19, "mean_Å": 2.36}, "Ta": {"count": 9, "shortest_Å": 2.88, "mean_Å": 3.11}}, "charge_e": 0.38, "volume_Å³": 14.5, "moment_μB": 0.0}, "at_the_start": {"neighbours": {"N": {"count": 1, "shortest_Å": 2.41, "mean_Å": 2.41}, "Ta": {"count": 6, "shortest_Å": 2.83, "mean_Å": 3.09}}, "charge_e": -0.16, "volume_Å³": 21.8, "moment_μB": 0.0, "atoms_near": "N -0.80 -2.18 0.63; N 2.61 -0.09 -0.47; Ta 1.89 1.93 -0.83; N -1.33 -0.72 -2.40; N -0.43 2.50 1.41; Ta -2.05 -2.03 -0.95; Ta -1.88 2.41 -0.04; Ta 1.19 1.44 2.44; Ta -0.29 1.03 -2.97; N 1.52 -2.40 -1.39; N -0.33 0.24 3.25; Ta 0.41 -1.80 -2.87; N -1.91 2.10 -2.04; N 2.52 -0.27 2.51"}}}, {"hop": 2, "cell": 2, "between_sites_of": "Ta", "no_barrier": "From both sites the guest relaxed to within 1 Å of one place, so it makes no hop between them.", "no_binding": "The guest's places with and without the vacancy are 1.2 Å apart, so the difference between two sites might count as binding.", "doubts": ["At the start, the guest lies over 1 Å from its place in the hop of the host's own atom."], "substitution_energy_eV": {"r²SCAN": 3.83, "PBEsol": 4.05, "RPBE": 3.55}, "barrier_of_the_host's_own_atom_eV": {"r²SCAN": 1.63, "RPBE": 1.68}, "vacancy's_formation_energy_with_no_guest_eV": {"r²SCAN": 2.39, "PBEsol": 2.97, "RPBE": 1.88}, "in_r²SCAN": {"with_no_vacancy": {"distance_from_the_site_Å": 0.7, "neighbours": {"N": {"count": 4, "shortest_Å": 2.31, "mean_Å": 2.4}, "Ta": {"count": 9, "shortest_Å": 2.8, "mean_Å": 3.11}}, "charge_e": 0.25, "volume_Å³": 16.0, "moment_μB": 0.0}, "at_the_start": {"neighbours": {"N": {"count": 2, "shortest_Å": 2.07, "mean_Å": 2.08}, "Ta": {"count": 6, "shortest_Å": 2.95, "mean_Å": 3.33}}, "charge_e": 0.56, "volume_Å³": 18.1, "moment_μB": 0.0}}}, {"hop": 3, "cell": 2, "between_sites_of": "Ta", "no_barrier": "From both sites the guest relaxed to within 1 Å of one place, so it makes no hop between them.", "no_binding": "The guest's places with and without the vacancy are 2.4 Å apart, so the difference between two sites would count as binding.", "doubts": ["At the start, the guest lies over 1 Å from its place in the hop of the host's own atom."], "substitution_energy_eV": {"r²SCAN": 3.29, "PBEsol": 3.34, "RPBE": 2.98}, "barrier_of_the_host's_own_atom_eV": {"r²SCAN": 1.21, "PBEsol": 1.28, "RPBE": 1.1}, "vacancy's_formation_energy_with_no_guest_eV": {"r²SCAN": 2.35, "PBEsol": 2.76, "RPBE": 1.87}, "in_r²SCAN": {"with_no_vacancy": {"distance_from_the_site_Å": 0.5, "neighbours": {"N": {"count": 4, "shortest_Å": 2.34, "mean_Å": 2.46}, "Ta": {"count": 9, "shortest_Å": 2.96, "mean_Å": 3.13}}, "charge_e": 0.33, "volume_Å³": 15.9, "moment_μB": 0.0}, "at_the_start": {"neighbours": {"N": {"count": 3, "shortest_Å": 2.21, "mean_Å": 2.27}, "Ta": {"count": 7, "shortest_Å": 2.78, "mean_Å": 3.11}}, "charge_e": 0.34, "volume_Å³": 16.7, "moment_μB": 0.0, "atoms_near": "N 0.18 1.04 1.94; N -0.22 -2.20 0.44; N -1.55 -0.65 -1.64; N 2.28 -0.82 1.22; Ta -1.24 2.21 1.14; Ta -2.05 1.26 -1.73; N 2.31 1.84 -0.27; Ta 0.51 2.80 -1.00; Ta 0.05 -0.27 -3.03; N -2.59 0.64 1.72; Ta -1.20 -2.60 -1.39; N 1.88 -0.91 -2.53; Ta 1.30 -2.62 1.64; Ta 1.59 2.57 1.63"}}}, {"hop": 4, "cell": 3, "between_sites_of": "Ta", "no_barrier": "The guest hardly rests at its start, as its path rises by under 0.05 eV, on the band or in the single points.", "no_binding": "The pair falls from its start with hardly any barrier, so that is no resting place.", "substitution_energy_eV": {"r²SCAN": 1.67, "PBEsol": 1.59, "RPBE": 1.41}, "barrier_of_the_host's_own_atom_eV": {"r²SCAN": 2.21, "PBEsol": 2.28, "RPBE": 2.02}, "vacancy's_formation_energy_with_no_guest_eV": {"PBEsol": 2.16, "RPBE": 1.32}, "host_settled_by_eV": {"r²SCAN": 0.25}, "in_r²SCAN": {"with_no_vacancy": {"distance_from_the_site_Å": 0.3, "neighbours": {"N": {"count": 1, "shortest_Å": 2.15, "mean_Å": 2.15}, "Ta": {"count": 10, "shortest_Å": 2.74, "mean_Å": 3.07}}, "charge_e": -0.17, "volume_Å³": 16.8, "moment_μB": 0.0}, "at_the_start": {"neighbours": {"N": {"count": 3, "shortest_Å": 2.24, "mean_Å": 2.41}, "Ta": {"count": 8, "shortest_Å": 2.85, "mean_Å": 3.17}}, "charge_e": 0.4, "volume_Å³": 17.1, "moment_μB": 0.0, "atoms_near": "N -1.56 0.43 -1.56; N 2.20 0.21 0.98; N 1.06 -2.34 0.20; N -2.13 0.36 1.51; N 0.16 -0.99 2.56; N 1.29 -0.14 -2.52; Ta 2.60 0.64 -0.98; Ta -0.55 0.90 2.69; Ta -2.94 -0.27 -0.32; Ta 1.45 -1.98 -1.79; Ta 1.80 2.16 1.47; N 1.87 2.61 -0.57; N -0.54 -2.60 -1.89; N -0.14 2.76 1.79; Ta -1.89 -1.63 2.37; Ta -1.42 -1.00 -2.99; Ta 3.07 -1.69 0.57"}}}], "run_times": ["r²SCAN relaxations and elastic bands in our DFT code, for a hop into a vacancy, 4 runs (111 atoms): 43 to 79 s each on one H200.", "searches for lower electronic states, and single points in r²SCAN, PBEsol and RPBE, in our DFT code, 9 runs (111 to 112 atoms): 39 to 142 s each on one H200.", "a search for paths on the learned potential PET-MAD-S 1.6, 4 runs (111 atoms): 49 to 790 s each on 4 vCPUs (AMD EPYC).", "r²SCAN relaxations and elastic bands in our DFT code, for a hop into a vacancy, 4 runs (111 atoms): 307 to 951 s each on 16 vCPUs (AMD EPYC).", "r²SCAN relaxations in our DFT code, of a guest on the host's site, 4 runs (112 atoms): 318 to 613 s each on 8 vCPUs (AMD EPYC).", "searches for lower electronic states, and single points in r²SCAN, PBEsol and RPBE, in our DFT code, 5 runs (112 atoms): 1,431 to 2,545 s each on 16 vCPUs (AMD EPYC).", "r²SCAN relaxation of an element's crystal in our DFT code, 2 runs (1 atoms): 8 to 11 s each on 8 vCPUs (AMD EPYC).", "PBEsol relaxation of an element's crystal in our DFT code, 2 runs (1 atoms): 6 to 8 s each on 8 vCPUs (AMD EPYC).", "RPBE relaxation of an element's crystal in our DFT code, 2 runs (1 atoms): 7 to 9 s each on 8 vCPUs (AMD EPYC).", "searches for lower electronic states, and single points in r²SCAN, PBEsol and RPBE, in our DFT code, 2 runs (112 atoms): 44 s each on one H100."]}